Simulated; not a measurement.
{"formula": "V4O5F7", "space_group": "P1", "property": "altermagnetism and spin splitting", "method": {"name": "r²SCAN+U (U = 1 eV on V)", "program": "dft", "known_error": "Its classing of a given order agreed with a second analysis for all 137 antiferromagnets in our tests, so it is as sure as the calculated order and structure."}, "notes": ["These values belong to the calculated collinear order, which may well not be the real one, and another order would have others.", "The remaining notes are on the crystal's structure and ground state.", "In our tests on five chlorides and bromides, the gap in r²SCAN with a U was up to 1.5 eV too narrow. We have tested no fluoride, whose gap may be several eV too narrow.", "r²SCAN+U can choose the wrong magnetic order, or give one to a crystal that really has none.", "A U can give moments to a compound with one d electron that really has none, as it does the metal SrVO₃, and VO₂, whose ions really pair."], "caution": "The crystal's structure or ground state is in some doubt; see the notes after the results.", "structure": {"cell": {"a": 5.141, "b": 5.249, "c": 8.841, "alpha": 106.07, "beta": 90.06, "gamma": 119.07}, "sites": [["V", "1a", 0, 0, 0], ["V", "1a", 0.2068, 0.5286, 0.7589], ["V", "1a", 0.456, 0.0182, 0.4888], ["V", "1a", 0.7378, 0.519, 0.2578], ["O", "1a", 0.0585, 0.3068, 0.8669], ["O", "1a", 0.0906, 0.7832, 0.8205], ["O", "1a", 0.0979, 0.805, 0.4114], ["O", "1a", 0.561, 0.301, 0.3681], ["O", "1a", 0.9531, 0.7884, 0.1122], ["F", "1a", 0.429, 0.2858, 0.0686], ["F", "1a", 0.4375, 0.3058, 0.6673], ["F", "1a", 0.47, 0.7862, 0.6158], ["F", "1a", 0.5869, 0.7973, 0.3211], ["F", "1a", 0.5841, 0.8001, 0.9048], ["F", "1a", 0.9288, 0.283, 0.5721], ["F", "1a", 0.9418, 0.304, 0.1607]], "relaxed_in": "r²SCAN+U (U = 1 eV on V)", "starting_structure": "a calculated one from the Materials Project"}, "values": {"is_altermagnet": false, "largest_spin_moment_within_a_sphere_μB": 0.78}, "ground_state": {"method": "r²SCAN+U", "program": "dft", "energy_above_hull_meV_per_atom": 12, "magnetic_order": "antiferromagnetic", "kind_of_order_is_decided_in_this_method": false}, "notes_on_the_results": {"notes": ["In the calculated order, spins are parallel out to 3.53 Å, and opposed in all of the V1–V4 pairs at 3.64 Å and in all at 3.68 Å. An element's sites are numbered as they come in the structure. The real crystal's pattern can be another.", "It isn't an altermagnet, since a translation takes one spin's atoms to the other's, which makes the two spins' bands the same at every k-point. None of the orders that were searched is one.", "The remaining notes are on the crystal's structure and ground state.", "Another structure of this formula, one from the Materials Project in space group P1 too but with its atoms arranged differently, lies 6 meV per atom below the crystal.", "The magnetic order is undecided, since the lowest states are too close to rank with confidence."]}}